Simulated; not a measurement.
{"formula": "Nb5S8", "space_group": "P312", "property": "pair of antisites", "of": {"defect": "Nb and S on each other's sites", "charge": 0}, "method": {"name": "r²SCAN+rVV10 supercell, relaxed in a fixed cell", "program": "our DFT code", "known_error": "It wasn't checked against measurement; in our tests larger cells changed it by up to 0.52 eV, and may change it by more where the two atoms aren't neighbours or leave their sites."}, "notes": ["Two nearby atoms of unlike elements, from among Nb and S, were exchanged in a ferrimagnetic supercell of 117 atoms that repeats every 10.0 Å, and all atoms were relaxed in the fixed cell.", "An element's sites are numbered in the order in which the structure lists them.", "The remaining notes are on the crystal's structure and ground state.", "r²SCAN+rVV10 can give a metal moments that are too large, or that the real one lacks, and can choose the wrong order."], "caution": "The crystal's structure or ground state is in some doubt; see the notes after the results.", "values": {"energy_to_exchange_two_nearby_atoms_eV": 4.63}, "structure": {"cell": {"a": 5.78, "c": 24.923}, "sites": [["Nb", "1a", 0, 0, 0], ["Nb", "2g", 0, 0, 0.1278], ["Nb", "2g", 0, 0, 0.3805], ["Nb", "2h", "1/3", "2/3", 0.1261], ["Nb", "2h", "1/3", "2/3", 0.2544], ["Nb", "2h", "1/3", "2/3", 0.3815], ["Nb", "2i", "2/3", "1/3", 0.1269], ["Nb", "2i", "2/3", "1/3", 0.3805], ["S", "6l", 0.0001, 0.3333, 0.6829], ["S", "6l", 0.3334, 0.0014, 0.5574], ["S", "6l", 0.3349, 0.0011, 0.0639], ["S", "6l", 0.3349, 0.0021, 0.1901]], "relaxed_in": "r²SCAN+rVV10", "starting_structure": "a calculated one from the Materials Project"}, "ground_state": {"method": "r²SCAN+rVV10", "program": "our DFT code", "energy_above_hull_meV_per_atom": 12, "magnetic_order": "ferrimagnetic", "kind_of_order_is_decided_in_this_method": false}, "notes_on_the_results": {"notes": ["The cheapest pair that stays exchanged is Nb5–S1 (2.48 Å), whose exchange takes 4.63 eV.", "The mean distance to the atoms that were nearest to each site goes from 2.50 to 2.89 Å with S on Nb5's site (1 Nb and 5 S, which end at 2.22 to 3.67 Å) and from 2.49 to 2.79 Å with Nb on S1's site (3 Nb and 1 S, which end at 2.22 to 3.43 Å). Those atoms are each site's nearest before the swap, and needn't be so afterwards. The distances that shorten by 0.4 Å or more, to under 3.6 Å, are 1 Nb–S from 3.17 to 2.47 Å, 2 Nb–S from 3.34 to 2.50 Å, 1 Nb–Nb from 4.16 to 3.10 Å, 1 Nb–S from 3.13 to 2.67 Å, 1 Nb–Nb from 4.18 to 3.30 Å, 1 Nb–S from 3.70 to 3.11 Å and 2 more, which may include new bonds. In all, 2 S and 1 Nb move by 0.8 to 1.2 Å.", "The exchanged atoms' moments: Nb +0.0 μB, against +1.0 on its own site. Each is counted in a sphere whose size follows the atom's shortest bond, so part of a change can come from that. It changes the crystal's net moment by −1.51 μB.", "A learned potential (PET-OMat) finds that Nb5–S1 (2.48 Å) goes back, so DFT started that pair from the undistorted crystal. Also relaxed: Nb1–S3 (2.50 Å), 0.35 eV higher; Nb5–S4 (2.51 Å), 0.59 eV higher; Nb3–S2 (4.16 Å) from its first guess, 1.26 eV higher; Nb8–S2 (4.16 Å) from its first guess, 1.26 eV higher; Nb3–S2 (4.16 Å) from a pushed guess, 1.68 eV higher; Nb8–S2 (4.16 Å) from a pushed guess, 1.72 eV higher; Nb6–S2 (4.14 Å), 2.47 eV higher; Nb5–S1 (4.16 Å), 3.07 eV higher. Part of that comparison is only on the relaxation's coarser k-points. Nb6–S2 (2.46 Å), Nb8–S2 (2.47 Å), Nb3–S2 (2.47 Å), Nb7–S4 (2.48 Å), Nb6–S1 (2.51 Å), Nb4–S4 (2.51 Å), Nb7–S3 (2.48 Å), Nb2–S4 (2.48 Å), Nb2–S3 (2.50 Å) and Nb4–S3 (2.48 Å) don't count, since on relaxing one of the two atoms goes back to its own site. But the exchange of Nb6–S2 (2.46 Å) then leaves another defect, with an atom of Nb 2.8 Å from the nearest Nb site. That takes only about 3.8 eV, on the relaxation's k-points and with no further check, so the crystal may disorder more easily than its swap suggests. Further pairs were relaxed only with that potential, which puts Nb5–S2 (5.08 Å), Nb8–S1 (2.49 Å), Nb3–S1 (2.49 Å) and 13 more higher, though it can misrank them, but can't rule out Nb4–S4 (4.16 Å) and Nb2–S3 (4.16 Å). The relaxation kept any symmetry that the pair has, which may be all that stops its atoms from going back.", "The remaining notes are on the crystal's structure and ground state.", "An estimate puts this formula's other structure higher. It rests on a stored DFT result in ABINIT's r²SCAN, shifted by a fit to the scale of our DFT code's r²SCAN+rVV10. Only the shift depends on a structure that a learned potential relaxed.", "The magnetic order is undecided, since the lowest states are too close to rank with confidence."]}, "run_times": {"this_property": ["Choice of a supercell, 2 runs: 1 s each on 16 vCPUs (AMD EPYC).", "The learned potential PET-OMat, relaxations of a supercell with an antisite pair, 2 runs (117 atoms): 1.8 min (24 defect positions) and 3.2 min (11 defect positions) on 16 vCPUs (AMD EPYC).", "Our DFT code, r²SCAN+rVV10 relaxation in a fixed cell, 21 runs (117 atoms, 9 k-points, spin-polarised): from 5.3 min (7 steps) to 42 min (25 steps) on 16 vCPUs, summing to 6.5 h.", "Our DFT code, r²SCAN+rVV10 single point, 35 runs (spin-polarised): from 68 s (39 atoms, 27 k-points) to 11 min (117 atoms, 9 k-points) on 16 vCPUs, summing to 3.1 h.", "Our DFT code, r²SCAN+rVV10 single point, 3 runs (117 atoms, 72 k-points, spin-polarised): 13 to 19 min each on 32 vCPUs (Intel Xeon), summing to 49 min.", "Together these used 181 vCPU-hours.", "Its runs, timed or not, include those on the perfect crystal."]}}